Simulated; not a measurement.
{"property": "binding of a point defect to a dislocation", "host": "Ge", "host_structure": "diamond-cubic", "dislocation": "90° Shockley partial", "burgers_vector": "1/6⟨112⟩, 2.32 Å long", "line": "⟨110⟩", "glide_plane": "{111}", "form": "glide set, with the single-period reconstruction, which in r²SCAN lies 0.05 eV/Å above the lowest form found", "defect": "B in place of Ge", "series": ["Substitutes for Ge, and its vacancy, at the 90° Shockley partial (single period) in Ge, by defect", "B in place of Ge at the dislocations of Ge, by dislocation", "Substitutional B at the 90° Shockley partial (single period) in diamond-cubic elements, by host"], "definition": "The defect's energy in the perfect crystal less that at its best place found at the core, each over the same cell without it, so that a positive value means attraction. The defect is defined by the atoms added and removed, and may take any shape. The main value has the Fermi level at the middle of each method's own gap, and on each side the charge that HSE06 makes stable there, among those found. The cores' own bands keep their filling.", "cell": "A periodic cell of 576 atoms, 16.1 Å long along the line, has two straight dislocations of opposite sign, joined by a ribbon of intrinsic stacking fault. Each lies 20 Å from the nearest other, and the cell was strained to cancel its mean stress, except along the line. One dislocation takes the defect.", "method": "Plane-wave PAW DFT in our DFT code, at 0 K, with no vibrations or spin–orbit coupling. Every run has a cutoff of 330 eV (the middle of its fade, and below the program's default for many elements), with our DFT code's larger frozen core for Ge, and Gaussian smearing of 0.01 eV. r²SCAN relaxed the structures, at its own lattice. The values in HSE06 and a dielectric-dependent r²SCAN hybrid (5.6% exact exchange, which is 1/ε∞ in r²SCAN) are single points on those. Each supercell's energy follows our DFT code's search for lower electronic states, magnetic ones included. The reference is a perfect supercell of 576 atoms with the same length along the line. Forces are under 0.02 eV/Å, at the k-point (¼, ¼, ¼). Charged cells have Kumagai and Oba's correction, with r²SCAN's static permittivity (a mean of 17.7), and the two cells are aligned by the potential at the atoms farthest from the cores. A charge counts only where our own test finds its carriers bound to the defect, and not spread through the cell or along a core. A carrier that only a hybrid's own relaxation would trap is missed.", "search": "At the core the learned potential PET-MAD made 66 relaxations, from unlike sites and from random leaps. At each charge of the main search another learned potential relaxed 46 starts. DFT relaxed 11 structures: the lowest of those and some sites picked for their strain or bonding, and at other charges its own lowest and some with a bond opened. The perfect crystal was searched likewise, with 3 in DFT.", "known_errors": "This kind of calculation missed its small check against measurements. In Si, r²SCAN binds neutral O 44% and neutral B 90% more strongly than measured, and neutral Au 53% more weakly, though measurements average over sites. A weaker check of sites, mostly against images of nitride alloys, passed with 9 of 10: in eight cases in GaN, AlN and diamond (four from one experiment) r²SCAN puts the solute on the observed side of the core, as its size alone would, and in GaN it picks the dislocation that gathers more Al, but not the one that gathers more Mg. Binding energies in other hosts, and the charge levels, are unchecked. In 15 repeats, a cell with 1.8 times the atoms changed r²SCAN's binding by 0.025 eV (3%) on average, and by up to 0.08 eV (20%) for a charged dopant in GaAs. In 5, a longer line changed it by 0.016 eV (1%) on average. In 29 random cases, two searches from different seeds, one twice as wide and neither with exchanges of atoms, gave main values within 0.05 eV in 25. For a vacancy and an interstitial in SiC they differed by 0.6 and 0.7 eV (19 and 66%). In 6 cases the energy at some charge differed by over 0.1 eV, so the other charges and the levels are less sure. On 67 bindings in 14 semiconductors, r²SCAN in VASP differed by 0.024 eV (2%) on average, and at most by 0.18 eV (43%), for Cu in InP. That leaves out five in which VASP ended in another spin state, and those in which it gave no value. In 58 tests of r²SCAN, PBEsol and RPBE on small cells, these settings gave forces within 0.5% of those at 600 eV with the default cores.", "doubts": ["Some of these results are doubtful; see the notes after them."], "charge": {"at_the_core": -1, "in_the_perfect_crystal": -1}, "binding_energy_eV": {"r²SCAN": 0.4, "HSE06": 0.41, "dielectric-dependent r²SCAN hybrid": 0.41}, "agreement": "All find attraction. They span 0.01 eV, or 2% of their mean size.", "by_charge": {"+1": {"r²SCAN at the core": "leaves holes in a band", "r²SCAN in the perfect crystal": "leaves holes in a band"}, "0": {"r²SCAN at the core": "leaves holes in a band", "r²SCAN in the perfect crystal": "leaves holes in a band"}, "−1": {"r²SCAN at the core": "4 Ge at 2.09–2.15 Å, 0.0 μB", "r²SCAN in the perfect crystal": "4 Ge at 2.15 Å, 0.0 μB", "binding_eV": {"r²SCAN": 0.4, "HSE06": 0.41}}}, "charge_levels": {"about": "Transitions between the charges that count, in eV above the perfect crystal's valence edge, so with no shallow, hydrogen-like ones. HSE06 has only the charges that r²SCAN makes stable in or near its gap, at the core or in the crystal. The core's are given only within the window in which the clean core stays neutral, as judged by the clean array's bands and by opening a bond to trap two carriers.", "r²SCAN": {"crystal's_gap": 0.34, "in_the_perfect_crystal": "none found", "window": [0.02, 0.25], "at_the_core": "none found", "binding_eV_with_the_Fermi_level_at_the_window's_ends": [0.4, 0.4]}, "HSE06": {"crystal's_gap": 0.77, "in_the_perfect_crystal": "none found", "window": [0.04, 0.61], "at_the_core": "none found", "binding_eV_with_the_Fermi_level_at_the_window's_ends": [0.41, 0.41]}}, "by_place": {"about": "r²SCAN's binding at each unlike place that it relaxed, with the charge −1 there and in the perfect crystal.", "columns": ["x from the core's middle (Å)", "y", "the clean site's volume (% over the crystal's)", "nearest atoms", "binding (eV)"], "rows": [[-0.4, -4.0, -6.1, "4 Ge at 2.09–2.15 Å", 0.4], [3.0, -3.9, -4.9, "4 Ge at 2.09–2.15 Å", 0.28], [-3.7, -3.8, -3.7, "4 Ge at 2.11–2.13 Å", 0.27], [10.1, 9.4, 0.1, "4 Ge at 2.14–2.16 Å", 0.01, "between the dislocations"], [-2.1, 0.2, 1.7, "4 Ge at 2.10–2.24 Å", -0.23], [0.8, 3.5, 7.0, "4 Ge at 2.15–2.25 Å", -0.5]]}, "structures_in_r²SCAN": {"about": "Of the main states. Atoms are given in Å from the guest, with z along the line, and at the core y normal to {111}. The crystal's nearest neighbours are 2.46 Å apart. A Löwdin charge depends on its basis, and suits only a comparison of the two places.", "clean_core": {"period_ang": 4.02, "in_8.03_ang_of_line": {"rings_of_3_4_5_or_7_atoms": {"5": 2, "7": 6}, "atoms_without_their_four_usual_neighbours": {}}, "shortest_and_longest_bonds_ang": {"Ge–Ge": [2.4, 2.56]}, "least_and_greatest_bond_angle_deg": [96, 134]}, "at_the_core": {"ang_from_the_core's_middle": 4.0, "side": "the extra half-plane's (compressed)", "clean_site's_Voronoi_volume_percent_over_the_crystal's": -6.1, "clean_site's_neighbours": {"Ge": 4}, "electron's_potential_energy_at_the_clean_site_over_the_far_atoms'_eV": 0.21, "nearest_atoms": "4 Ge at 2.09–2.15 Å", "ang_off_its_site": 0.03, "host_atoms_that_moved_over_0.3_bonds": 0, "Lowdin_charge_e": -0.62, "moment_added_to_the_cell_muB": 0.0, "charge_correction_eV": 0.04, "atoms": ["B 0.00 0.00 0.00", "Ge -0.01 -2.09 0.01", "Ge 1.94 0.77 0.18", "Ge -0.95 0.76 1.72", "Ge -0.91 0.75 -1.79", "Ge -0.62 3.20 1.56", "Ge 1.73 3.20 0.63", "Ge 3.28 0.09 -1.77", "Ge -2.26 -3.05 0.01", "Ge 1.09 -3.11 -1.93", "Ge -3.30 0.17 1.94", "Ge 1.09 -3.11 1.97", "Ge -3.28 0.18 -2.01", "Ge 3.26 0.11 2.14", "Ge -0.03 0.00 3.91", "Ge -0.03 0.00 -3.95", "Ge -0.61 3.15 -2.38"]}, "in_the_perfect_crystal": {"nearest_atoms": "4 Ge at 2.15 Å", "ang_off_its_site": 0.0, "host_atoms_that_moved_over_0.3_bonds": 0, "Lowdin_charge_e": -0.58, "moment_added_to_the_cell_muB": 0.0, "charge_correction_eV": 0.04, "atoms": ["B 0.00 0.00 0.00", "Ge 0.00 2.15 0.00", "Ge -2.03 -0.72 0.00", "Ge 1.01 -0.72 1.76", "Ge 1.01 -0.72 -1.76", "Ge -1.12 3.21 -1.95", "Ge -3.40 -0.01 -1.95", "Ge -3.40 -0.01 1.95", "Ge -1.12 3.21 1.95", "Ge 2.25 3.21 0.00", "Ge -2.28 -3.19 0.00", "Ge 3.39 -0.01 1.97", "Ge 3.39 -0.01 -1.97", "Ge 1.14 -3.19 1.97", "Ge 1.14 -3.19 -1.97", "Ge 0.01 -0.01 3.93", "Ge 0.01 -0.01 -3.93"]}}, "notes_on_the_results": {"doubts": ["Our DFT code warned of gap_may_close in HSE06 and the dielectric-dependent r²SCAN hybrid."]}, "run_times": ["r²SCAN relaxation of the host alone in the dipole's cell, with a search for lower electronic states, in our DFT code (576 atoms): 386 s on 32 vCPUs (AMD EPYC).", "a search of a defect's sites and shapes, with the learned potential PET-MAD, 2 runs (576 atoms): 221 to 230 s each on 16 vCPUs (Intel Xeon).", "r²SCAN relaxation of the defect in the dipole's cell, with a search for lower electronic states, in our DFT code, 11 runs (576 atoms): 28 to 36 s each on one H100.", "relaxations with a learned potential, and not DFT, 6 runs (576 atoms): 2 to 10 s each on one shared H100.", "HSE06 single point of the defect in the dipole's cell, with a search for lower electronic states, in our DFT code (576 atoms): 51 s on one H100.", "HSE06 single point of the host alone in the dipole's cell, with a search for lower electronic states, in our DFT code (576 atoms): 48 s on one H200.", "r²SCAN relaxation of carriers that the clean core traps, in the dipole's cell, with a search for lower electronic states, in our DFT code, 2 runs (576 atoms): 402 to 1,248 s each on 32 vCPUs (AMD EPYC).", "dielectric-dependent r²SCAN hybrid single point of the defect in the dipole's cell, with a search for lower electronic states, in our DFT code (576 atoms): 65 s on one H100.", "dielectric-dependent r²SCAN hybrid single point of the host alone in the dipole's cell, with a search for lower electronic states, in our DFT code (576 atoms): 57 s on one H200.", "r²SCAN relaxation of the host alone in the perfect supercell, with a search for lower electronic states, in our DFT code (576 atoms): 359 s on 32 vCPUs (AMD EPYC).", "r²SCAN relaxation of the defect in the perfect supercell, with a search for lower electronic states, in our DFT code, 3 runs (576 atoms): 27 to 32 s each on one H100.", "HSE06 single point of the defect in the perfect supercell, with a search for lower electronic states, in our DFT code (576 atoms): 48 s on one H100.", "HSE06 single point of the host alone in the perfect supercell, with a search for lower electronic states, in our DFT code (576 atoms): 46 s on one H200.", "dielectric-dependent r²SCAN hybrid single point of the defect in the perfect supercell, with a search for lower electronic states, in our DFT code (576 atoms): 63 s on one H100.", "dielectric-dependent r²SCAN hybrid single point of the host alone in the perfect supercell, with a search for lower electronic states, in our DFT code (576 atoms): 62 s on one H200."]}